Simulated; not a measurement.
{"formula": "ScNi5", "space_group": "P6/mmm", "property": "optical response and colour of a metal", "method": {"name": "r²SCAN", "program": "dft", "known_error": "In our tests on 21 metals, its reflectance near 633 nm missed the measured one by 4 percentage points in the median, but by 19 to 28 in copper, TiN and AuAl₂, and in an earlier test by 38 in VN."}, "notes": ["The spectrum is that of independent particles, without local fields or spin–orbit coupling. The free electrons' damping isn't calculated, but taken as 0.1 eV. The transitions between bands are smeared by 0.1 eV, and their lifetimes, which would smooth peaks and dips, are left out.", "A reflectance is a flat surface's at normal incidence, and the colour is that of its mirror reflection in daylight. They and ε are means over polarisations. The film is free-standing and has that mean ε, and the sunlight is AM1.5G. The sphere is far smaller than the wavelength, and a value for a range is a mean over photon energy.", "These are the figures of the magnetic order that is given, and can change much with that order. The plasma energy and colour can be far off if the moments are false.", "The lowest plasmon is taken as the first energy at which ε₁ rises through zero with an ε₂ under 2, or under 5 if that zero is sharp. The strongest peak of energy loss can lie far higher. Over 8 eV ε₁ often grazes zero, so the plasmon can be many eV wide, and another zero could have counted. Its energy hasn't been tested against measurement.", "The remaining notes are on the crystal's structure and ground state.", "r²SCAN can give a metal moments that are too large, or that the real one lacks, and can choose the wrong order."], "values": {"unscreened_plasma_energy_of_free_electrons_eV": 4.55, "least_unscreened_plasma_energy_over_polarisations_eV": 4.3, "polarisation_of_plasmon_and_onset": "along c", "lowest_plasmon_eV": 8.59, "interband_onset_eV": null, "reflectance_percent": {"450 nm": 58, "550 nm": 61, "633 nm": 62, "650 nm": 62}, "permittivity_at_633_nm": {"ε1": -6.0, "ε2": 23}, "interband_ε2": {"0.5 eV": 94, "0.75 eV": 62, "1 eV": 43, "1.25 eV": 34, "1.5 eV": 27, "2 eV": 23, "3 eV": 14, "5 eV": 7.7}, "plasmonic_quality_−ε1/ε2_at_633_nm": 0.26, "colour_CIELAB": {"L*": 83, "a*": 0, "b*": 3, "C*": 3}, "sunlight_absorbed_by_an_opaque_piece_percent": 34, "daylight_through_a_10_nm_film_percent": 21, "width_of_hyperbolic_range_eV": 0.0, "absorption_of_a_small_sphere_in_water_um2_per_um3": {"400 to 700 nm": 15, "700 to 1350 nm": 4.1}, "mean_interband_ε2_from_800_to_2500_nm": 49}, "structure": {"cell": {"a": 4.701, "c": 3.916}, "sites": [["Sc", "1a", 0, 0, 0], ["Ni", "2c", "1/3", "2/3", 0], ["Ni", "3g", 0.5, 0, 0.5]], "relaxed_in": "r²SCAN", "starting_structure": "a measured one from the Crystallography Open Database"}, "ground_state": {"method": "r²SCAN", "program": "dft", "energy_above_hull_meV_per_atom": 14, "magnetic_order": "ferromagnetic"}, "notes_on_the_results": {"notes": ["The free electrons' plasma energy is 4.55 eV (4.3 across c and 5.0 along c). The plasmon is given for light polarised along c, where the crystal conducts best. With the transitions between bands, the lowest plasmon lies at 8.59 eV, where that polarisation's ε₁ rises through zero and ε₂, with the free electrons' part, is 1.5.", "For light polarised along c, the ε₂ of the transitions between bands is already over 1 at 0.3 eV, the lowest energy that is looked at, so no onset is given. A clear window, in which it stays under 1 just above the plasmon, is looked for only where the plasmon lies under 5 eV.", "At 633 nm, depending on the polarisation, it reflects 60% across c and 66% along c, a contrast of 6 points.", "The absorption of a small sphere of it in water has no strong, clear peak between 0.5 and 5 eV, but rises to 68 μm² per μm³ by 5 eV. The sphere's plasmon needs ε₁ near −3.5 and a small ε₂."]}, "run_times": {"this_property": ["r²SCAN single point with independent-particle optics (6 atoms, 1,404 k-points, 55 empty bands, spin-polarised): 25 min on 4 vCPUs (AMD EPYC)."]}}